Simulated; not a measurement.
{"formula": "Cr2Al", "space_group": "I4/mmm", "property": "lattice thermal conductivity", "of": {"temperature_K": 300}, "method": {"name": "the phonons' Boltzmann equation with three-phonon, four-phonon and isotope scattering but none by electrons or spins, and wave-like tunnelling between branches, on forces from r²SCAN", "program": "The DFT code, phono3py 4.13 and FourPhonon 1.3, with our own scripts for the force constants", "known_error": "In our test of r²SCAN near 300 K on 44 crystals that are bonded in three dimensions, it lay typically 13% above single crystals' measured values and 50% above polycrystals', and one in ten was off by a factor of 2. None of those was a metal or a magnet, or held hydrogen."}, "notes": ["The conductivity is a mean over directions, for the perfect lattice as it is at 0 K, whether or not that survives to this temperature.", "The force constants were fitted to the forces in 84 randomly displaced supercells, without the long-range forces of Born charges, which need a gap.", "The forces are those of the antiferromagnetic state that was calculated, at 0 K. Heat that the spins carry is left out, and so is their scattering of phonons. That scattering would lower the lattice's part, above all where the spins are disordered.", "In r²SCAN the crystal has no gap, or one of under 0.1 eV. Heat that electrons carry, which is most of a good metal's, is left out, and so is their scattering of phonons. In our test, InAs, InSb and black phosphorus, whose calculated gaps are under 0.1 eV, came within 13% of their measured conductivities. Cu, TiC and θ-TaN came within 15% of the lattice's part in published calculations that have that scattering, but W was 4 times as high. Al was about 2 to 3.5 times as high as published even without it. TiN, HfN, TaC and NbC, which were checked for their high values, were 4 to 9 times as high as published lattice parts.", "The strongest bonds set the cubic forces' share, which says little of a loosely held atom.", "The carriers' medians are weighted by the heat that each mode carries, and that of the free path needn't be the product of the other two. These medians follow whichever modes still carry the heat, so more scattering can raise them.", "Branches are counted from the lowest at each wavevector.", "The phonons' mesh has 6,174 wavevectors, and a listed mode's share of the heat is that of all its equivalent wavevectors together. The modes nearest Γ also stand for the longer waves that the mesh misses, so their shares, and those of the lowest frequencies, depend on the mesh.", "The grains' walls are taken to scatter every phonon.", "The heat capacity and the diffusivity too are the vibrations' alone.", "The supercells' electrons are smeared by 0.2 eV, which weakens any anomaly that comes from the Fermi surface.", "Wavevectors q are in the reciprocal axes of the conventional cell.", "The remaining notes are on the crystal's structure and ground state.", "r²SCAN puts the magnetic metals Cr, Fe and Co too low in energy beside many of their compounds, so one that has been made can seem unstable, most of all where that element is among its competing phases.", "r²SCAN can give a metal moments that are too large, or that the real one lacks, and can choose the wrong order."], "structure": {"cell": {"a": 3.01, "c": 8.852}, "sites": [["Cr", "4e", 0, 0, 0.3253], ["Al", "2a", 0, 0, 0]], "relaxed_in": "r²SCAN", "starting_structure": "a calculated one from the Materials Project"}, "values": {"conductivity_W_per_m_K": 56, "conductivity_by_axis_W_per_m_K": {"a": 60, "b": 60, "c": 46}, "isotopically_pure_conductivity_W_per_m_K": 65, "conductivity_in_100_nm_grains_W_per_m_K": 33, "lattice_thermal_diffusivity_mm2_per_s": 20, "isochoric_heat_capacity_MJ_per_m3_K": 2.72, "heat_carriers": {"median_free_path_nm": 59, "median_speed_km_per_s": 3.6, "median_lifetime_ps": 18, "percent_of_heat_capacity_that_carries_half_the_heat": 6.4}, "frequency_below_which_heat_is_carried_cm-1": {"50%": 172, "90%": 246}, "percent_of_heat_by_frequency_cm-1": {"0 to 50": 6, "50 to 100": 17, "100 to 150": 16, "150 to 200": 30, "200 to 250": 22, "250 to 300": 5, "over 300": 4}, "percent_of_heat_by_branch": {"1": 23, "2": 26, "3": 28, "4": 8, "5": 6, "6": 5, "7 to 9": 4}, "modes_that_carry_the_most_heat": [{"branch": 3, "at": "q = (1/21, 0, 0)", "equivalent_wavevectors": 4, "frequency_cm-1": 35, "speed_km_per_s": 6.6, "lifetime_ps": 130, "percent_of_heat": 1.4}, {"branch": 3, "at": "q = (1/21, 0, 1/7)", "equivalent_wavevectors": 8, "frequency_cm-1": 53, "speed_km_per_s": 7.0, "lifetime_ps": 64, "percent_of_heat": 1.3}, {"branch": 3, "at": "q = (1/21, 1/21, 1/7)", "equivalent_wavevectors": 8, "frequency_cm-1": 68, "speed_km_per_s": 7.2, "lifetime_ps": 49, "percent_of_heat": 0.9}, {"branch": 3, "at": "q = (1/21, 1/21, 0)", "equivalent_wavevectors": 4, "frequency_cm-1": 55, "speed_km_per_s": 7.3, "lifetime_ps": 78, "percent_of_heat": 0.8}, {"branch": 1, "at": "q = (1/21, 0, 0)", "equivalent_wavevectors": 4, "frequency_cm-1": 27, "speed_km_per_s": 5.1, "lifetime_ps": 100, "percent_of_heat": 0.6}, {"branch": 2, "at": "q = (2/21, 1/21, 1/7)", "equivalent_wavevectors": 16, "frequency_cm-1": 61, "speed_km_per_s": 4.7, "lifetime_ps": 43, "percent_of_heat": 0.6}, {"branch": 2, "at": "q = (1/21, 0, 1/7)", "equivalent_wavevectors": 8, "frequency_cm-1": 38, "speed_km_per_s": 5.0, "lifetime_ps": 53, "percent_of_heat": 0.5}, {"branch": 3, "at": "q = (2/21, 1/21, 1/7)", "equivalent_wavevectors": 16, "frequency_cm-1": 93, "speed_km_per_s": 7.0, "lifetime_ps": 18, "percent_of_heat": 0.5}], "heat_capacity_weighted_anharmonic_linewidth_percent_of_frequency": 0.18, "cubic_forces_at_classical_thermal_displacements_percent_of_harmonic": 11, "four_phonon_percent_of_heat_carrying_phonons_scattering": 7, "tunnelling_percent_of_conductivity": 0}, "ground_state": {"method": "r²SCAN", "program": "dft", "energy_above_hull_meV_per_atom": 15, "magnetic_order": "antiferromagnetic"}, "notes_on_the_results": {"notes": ["The conductivity would be 11% higher without four-phonon scattering, and 5% lower in the relaxation-time approximation.", "Our own correction for the longest sound waves, which phono3py's mesh samples poorly, gives 4% of the conductivity.", "A separate calculation of its harmonic spectrum, by frozen waves, found no imaginary mode at its own wavevectors."]}, "run_times": {"this_property": ["Drawing of randomly displaced supercells: 1 s on 4 vCPUs (AMD EPYC).", "r²SCAN single point, 88 runs (spin-polarised): from 11 s (18 atoms, 72 k-points) to 64 s (30 atoms, 100 k-points) on 16 vCPUs, summing to 43 min.", "phono3py and FourPhonon, phonon Boltzmann transport with three-phonon scattering and randomly sampled four-phonon processes, after a fit of force constants to given forces (3 atoms, 6,174 three-phonon q-points): 5.1 min on 16 vCPUs (AMD EPYC).", "Together these used 13 vCPU-hours."]}}